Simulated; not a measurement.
{"formula": "AgIn2PSe2", "space_group": "I-4m2", "property": "point defect", "of": {"defect": "interstitial H"}, "method": {"name": "r²SCAN+rVV10 supercell at one k-point, searched from several starting structures in PBEsol, corrected for its size, and set against HSE06's band edges", "program": "VASP 6.6.1, with our DFT code for the band edges and the permittivity, and pydefect 0.10.1 for the correction", "known_error": "Hydrogen's levels were 0.07 eV from measured ones on average in eight semiconductors; formation energies were 0.5 eV off for Schottky and Frenkel pairs, nearly all in halides, and a like calculation of neutral oxygen vacancies was 0.8 eV off."}, "notes": ["Charges from +1 to −1 were calculated, in a supercell of 54 atoms whose images lie 12.5 Å apart. There, at one mean-value k-point, away from Γ, VASP relaxed twelve defect structures with PBEsol, and then, with r²SCAN+rVV10, the best at each charge that the defect held. A relaxation stops, often at its first step in the second functional, once it is predicted to gain under 4 meV more in the first or 8 meV in the second, and that gain is counted. One that runs out of steps may have up to 50 meV left. The size correction (after Kumagai and Oba) uses a static permittivity of 10.1 to 11.3 by axis, from our DFT code's perturbation theory with r²SCAN. That functional gives this crystal a direct gap of only 0.37 eV, so the permittivity is a rough one, from a coarse k-mesh that avoids the points of high symmetry.", "H₂ is taken as no richer than at 1000 K and 1 bar, and all else is at 0 K.", "Only its likeliest places were calculated, so a lower one may have been missed. Only the nearest neighbours are listed, so longer bonds may be left out.", "The remaining notes are on the crystal's structure and ground state.", "r²SCAN+rVV10 puts Cu's and Ag's filled d levels too high, so such a compound's gap is typically 0.6 to 1.1 eV too narrow, and can close."], "values": {"host_band_gap_eV": 0.86, "stable_charges": [1, 0], "transition_levels": [{"charges": "+1/0", "above_valence_band_eV": 0.85, "below_conduction_band_eV": 0.01, "kind": "shallow donor"}], "formation_energy_with_fermi_level_at_valence_band_top_eV": {"+1": 0.79, "0": 1.64, "-1": 2.81}, "formation_energy_with_fermi_level_in_mid_gap_eV": 1.22, "growth_for_these_energies": {"favours_the_defect": "most", "chemical_potentials_from_elements_at_0_K_eV": {"H": -0.71}, "in_equilibrium_with": ["H₂ gas at 1000 K and 1 bar"]}}, "structure": {"cell": {"a": 4.18, "c": 18.456}, "sites": [["Ag", "2a", 0, 0, 0], ["In", "4e", 0, 0, 0.3289], ["P", "2c", 0, 0.5, 0.25], ["Se", "4f", 0, 0.5, 0.5865]], "relaxed_in": "r²SCAN+rVV10", "starting_structure": "a calculated one, made by putting other elements into a structure from the Materials Project or the Crystallography Open Database and relaxing it with the learned potential PET-OMat"}, "ground_state": {"method": "r²SCAN+rVV10", "program": "our DFT code", "energy_above_hull_meV_per_atom": 16, "magnetic_order": "none"}, "notes_on_the_results": {"notes": ["Aligned by the mean electrostatic potential, HSE06's valence-band top lies 0.34 eV below r²SCAN+rVV10's, and its conduction-band bottom 0.20 eV above r²SCAN+rVV10's, whose gap is 0.31 eV with the supercell's settings. Unless it is said below, a deep level stays put while those edges move, so its depth changes by that edge's shift.", "The level (+1/0) is shallow: no deeper state of its electron was found by a search that began in PBEsol, and a hydrogen-like model with a calculated band mass of 0.088 free-electron masses binds it by roughly 0.01 eV. No negative state was found to be stable in the gap (though the crossing (+1/−1) lies only 0.15 eV inside the conduction band).", "At a charge of +1, it has 1 Se at 1.52 Å.", "At a charge of −1 it or the atoms near it can rearrange, but the best such structure that was found misses being stable by 0.32 eV where it comes nearest: it has 3 In at 2.05 to 2.41 Å."]}, "run_times": {"this_property": ["Our DFT code, r²SCAN single point, 2 runs (6 atoms): 8 s (64 k-points) and 12 s (243 k-points) on 4 vCPUs (AMD EPYC).", "Our DFT code, r²SCAN single point with band energies, 4 runs (6 atoms): from 8 s (147 k-points, bands at 4 k-points) to 20 s (144 k-points, bands at 92 k-points) on 4 vCPUs (AMD EPYC), summing to 49 s.", "Our DFT code, HSE06 single point, 2 runs (6 atoms, 147 k-points): 35 to 42 s each on 16 vCPUs (AMD EPYC).", "Our DFT code, r²SCAN DFPT permittivity and Born charges with their ground state (6 atoms, 64 k-points): 3.1 min on 4 vCPUs (AMD EPYC).", "Our DFT code, r²SCAN DFPT Γ-point phonons with their ground state (6 atoms, 64 k-points): 12 min on 4 vCPUs (AMD EPYC).", "pydefect, finite-size charge corrections, 12 runs: 2 to 3 s each on 4 vCPUs, summing to 25 s.", "Its runs, timed or not, include those on the perfect crystal, and any on an element, but not those behind its hull of competing phases."]}}